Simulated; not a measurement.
{"formula": "SbOF", "space_group": "Pbca", "property": "electric field gradients and quadrupole couplings", "method": {"name": "r²SCAN+rVV10", "program": "dft", "known_error": "In our tests on 74 crystals, 83 quadrupole couplings of various elements lay typically 10% from the measured ones, and within 25% four times in five, though small ones can be far off."}, "notes": ["The gradients are for atoms at rest. Vzz is the tensor's principal value of largest size. A coupling is the size of eQVzz/h, for the isotope's tabulated quadrupole moment Q (Stone, IAEA, INDC(NDS)-0833, 2021). A site's number counts its element's sites in the structure's order.", "Spin–orbit coupling is left out, which can move the gradients at and beside Sb. In our tests it moved some heavy elements' by next to nothing, and Bi's in Bi₂Se₃ by over half.", "The remaining notes are on the crystal's structure and ground state.", "The gap in r²SCAN+rVV10 is typically 20 to 30% too narrow, by our tests."], "caution": "Some of these results are doubtful; see the notes after them.", "values": {"sites": {"Sb1": {"Vzz_1e21_V_per_m2": -36.6, "asymmetry": 0.37, "Vzz_axis": "at 46° to its shortest bond (to O)", "isotope": "121Sb", "quadrupole_coupling_size_MHz": 481, "highest_NQR_line_MHz": 141}, "Sb2": {"Vzz_1e21_V_per_m2": -40.0, "asymmetry": 0.07, "Vzz_axis": "at 61° to its shortest bond (to F)", "isotope": "121Sb", "quadrupole_coupling_size_MHz": 525, "highest_NQR_line_MHz": 157}, "O1": {"Vzz_1e21_V_per_m2": -8.02, "asymmetry": 0.64, "isotope": "17O", "quadrupole_coupling_size_MHz": 4.96, "highest_NQR_line_MHz": 1.39}, "O2": {"Vzz_1e21_V_per_m2": -7.82, "asymmetry": 0.83, "isotope": "17O", "quadrupole_coupling_size_MHz": 4.84, "highest_NQR_line_MHz": 1.32}, "F1": {"Vzz_1e21_V_per_m2": 9.51, "asymmetry": 0.2}, "F2": {"Vzz_1e21_V_per_m2": 11.6, "asymmetry": 0.14}}}, "structure": {"cell": {"a": 5.447, "b": 12.181, "c": 11.657}, "sites": [["Sb", "8c", 0.1826, 0.2104, 0.1452], ["Sb", "8c", 0.2215, 0.5079, 0.3871], ["O", "8c", 0.0702, 0.0858, 0.0463], ["O", "8c", 0.1276, 0.6247, 0.2631], ["F", "8c", -0.0037, 0.6911, 0.0535], ["F", "8c", -0.0009, 0.091, 0.8031]], "relaxed_in": "r²SCAN+rVV10", "starting_structure": "a calculated one from the Materials Project"}, "ground_state": {"method": "r²SCAN+rVV10", "program": "dft", "energy_above_hull_meV_per_atom": 0, "magnetic_order": "none"}, "notes_on_the_results": {"notes": ["By Löwdin's projections, Sb1's p orbital along the axis of Vzz holds 0.81 electrons, and the two across it 0.48 each on average; Sb2's p orbital along the axis of Vzz holds 0.78 electrons, and the two across it 0.48 each on average. These counts move charge from anions to cations, so they compare only between sites with like neighbours, and to about 0.03 electron. In our tests such counts followed large changes of a gradient, but not always those of about 10%.", "Where the asymmetry is near 1, Vzz's sign and axis say little."]}, "run_times": {"this_property": ["r²SCAN+rVV10 single point with electric field gradients (48 atoms, 60 k-points): 31 s on 16 vCPUs (AMD EPYC).", "r²SCAN+rVV10 single point (48 atoms, 60 k-points): 44 s on 16 vCPUs (AMD EPYC).", "Together these used 20 vCPU-minutes."]}}